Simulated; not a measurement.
{"formula": "CaGeO3", "space_group": "I4_1/a", "property": "point defect", "of": {"defect": "Al on Ge's site", "site": ["Ge", "8d", 0, 0, 0.5]}, "method": {"name": "HSE06 supercell at one k-point, with the atoms held where r²SCAN left them after a search in PBEsol, and corrected for its size", "program": "VASP 6.6.1, with our DFT code for the band gap and the permittivities, and pydefect 0.10.1 for the correction", "known_error": "Only two deep acceptors' levels were checked, which were 0.06 and 0.13 eV deeper than measured; it binds localised holes less deeply than our study in r²SCAN, by up to 2 eV in the widest gaps."}, "notes": ["Only the nearest neighbours are listed, so longer bonds may be left out.", "The remaining notes are on the crystal's structure and ground state.", "The measured crystal that matches it was made under high pressure, and may be only metastable at normal pressure.", "The gap in r²SCAN is typically 20 to 30% too narrow, by our tests."], "caution": "Some of these results are doubtful; see the notes after them.", "values": {"host_band_gap_eV": 4.58, "stable_charges": [0, -1], "further_charges_may_be_stable": true, "transition_levels": [{"charges": "0/-1", "above_valence_band_eV": 0.61, "below_conduction_band_eV": 3.97}]}, "structure": {"origin_choice": 2, "cell": {"a": 12.519, "c": 12.363}, "sites": [["Ca", "8c", 0, 0, 0], ["Ca", "8e", 0, 0.25, 0.373], ["Ca", "16f", 0.1244, 0.0034, 0.2473], ["Ge", "4a", 0, 0.25, 0.125], ["Ge", "4b", 0, 0.25, 0.625], ["Ge", "8d", 0, 0, 0.5], ["Ge", "16f", 0.1266, 0.0148, 0.7429], ["O", "16f", 0.0305, 0.0666, 0.8292], ["O", "16f", 0.0406, 0.1468, 0.5346], ["O", "16f", 0.0423, 0.4569, 0.3606], ["O", "16f", 0.0677, 0.3332, 0.0331], ["O", "16f", 0.1391, 0.4739, 0.5563], ["O", "16f", 0.1717, 0.0384, 0.0503]], "relaxed_in": "r²SCAN", "starting_structure": "a measured one from the Crystallography Open Database"}, "ground_state": {"method": "r²SCAN", "program": "our DFT code", "energy_above_hull_meV_per_atom": 0, "magnetic_order": "none"}, "notes_on_the_results": {"notes": ["Charges from +1 to −1 were calculated, in a supercell of 80 atoms whose images lie 10.8 Å apart. There, at one mean-value k-point, away from Γ, VASP relaxed twelve defect structures with PBEsol, and then, with r²SCAN, the best at each charge that the defect held. A relaxation stops, often at its first step in the second functional, once it is predicted to gain under 4 meV more in the first or 8 meV in the second, and that gain is counted. One that runs out of steps may have up to 50 meV left. The size correction (after Kumagai and Oba) uses a static permittivity of 10.0 to 10.4 by axis. Of three sites it is on the one that is lowest at a charge of −1, by 0.08 and 1.43 eV in PBEsol. Its other charges were started only there, and on another site its levels may differ. Of the four sites that Ge has, only three were calculated.", "VASP then ran HSE06 on two of the defect's structures and on the perfect cell, with the atoms held. Those are the states that were stable in r²SCAN or might become so, and the hybrid hasn't tested any other charge. The valence-band top is the perfect cell's highest level, moved by r²SCAN's step from its k-point to the true top, and the gap of 4.6 eV is HSE06's by our DFT code.", "As the Fermi level rises through the gap, the defect's charge goes from 0 to −1. (0/−1) lies 0.61 eV above the valence-band top and 3.97 eV below the conduction-band bottom. No positive state was found to be stable in the gap (but no starting structure put a second hole into the first one's distortion).", "Counting from the valence-band top, the study from r²SCAN's energies, in the same gap, has (0/−1) at 1.17 eV. That study's energy at a charge of 0 isn't plain r²SCAN's, whose self-interaction tends to spread a carrier. The trapped hole's energy is taken from its orbital, as calculated in the same structure without that carrier.", "At a charge of −1, it has 6 O at 1.88 to 1.95 Å, where Ge had 6 O at 1.88 to 1.95 Å. At a charge of 0, with one unpaired electron and 66% of the atoms' spin on one O, it has 6 O at 1.84 to 2.01 Å, where Ge had 6 O at 1.88 to 1.95 Å.", "With self-interaction taken out, the study in r²SCAN traps a hole 1.17 eV from the valence-band top, at a charge of 0. Methods can differ by half an eV or more on such a carrier, even on one structure.", "HSE06 often makes so wide a gap too narrow, by a few tenths of an eV or, in the widest, by over 2 eV, so levels may lie further from one edge or both than is given, and one just inside the true gap may be missed."]}, "run_times": {"this_property": ["Our DFT code, r²SCAN single point (80 atoms, 16 k-points): 16 s on 16 vCPUs (AMD EPYC).", "Our DFT code, HSE06 single point (80 atoms, 4 k-points): 3.2 min on 32 vCPUs (AMD EPYC).", "Our DFT code, r²SCAN single point with band energies (80 atoms, 3×3×3 k-mesh, bands at 4 k-points): 24 s on 16 vCPUs (AMD EPYC).", "Our DFT code, r²SCAN DFPT Γ-point phonons, permittivity and Born charges with their ground state (80 atoms, 16 k-points, further k-points of its own for the field's response): 5.7 min on 16 vCPUs (AMD EPYC).", "pydefect, finite-size charge corrections, 19 runs: 2 s each on 4 vCPUs, summing to 38 s.", "Its runs, timed or not, include those on the perfect crystal, and the semilocal search for the defect's structures."]}}